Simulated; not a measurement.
{"material": "amorphous Si₈₄H₈N₈ at 2.337 g/cm³", "nominal_atomic_percent": {"H": 8.0, "N": 8.0, "Si": 84.0}, "how_its_cells_were_made": "Learned potentials (NEPs) cooled 6 melts of about 106 atoms (starting temperature 2300 to 3200 K) at 5 to 28 K/ps, at the stated density. Of several coolings of each, the amorphous one of lowest energy was annealed by the learned potential PET-MAD. The amorphous ones were 4 from NEP89 and 2 from the NEP fitted to PBEsol. VASP, in r²SCAN+rVV10 without spin, then relaxed each glass's atoms at 0 K. Springs hindered gas molecules from forming while it was hot. The density is an input. So fast a quench leaves far more dangling bonds than a real film has, and the composition may really crystallise or unmix.", "cell": "Number 1 of 6. One cell's values scatter about the glass's.", "atoms_in_the_cell": {"H": 8, "N": 8, "Si": 87}, "structure": {"method": "A learned potential's quench, last relaxed in r²SCAN+rVV10 by our DFT code.", "cubic_cell_side_angstrom": 12.213, "positions_angstrom": {"H": [[0.04, 7.97, 7.01], [0.02, 9.18, 0.78], [10.21, 6.53, 0.08], [9.4, 7.92, 0.67], [2.98, 4.85, 1.32], [12.05, 8.53, 2.92], [8.17, 6.39, 0.49], [9.56, 9.51, 10.68]], "N": [[9.21, 4.4, 6.84], [0.53, 4.15, 1.22], [11.47, 9.49, 8.84], [4.1, 2.74, 5.23], [6.56, 3.26, 6.58], [8.74, 10.65, 8.49], [7.13, 9.34, 4.23], [7.18, 6.02, 6.21]], "Si": [[4.75, 3.08, 11.59], [7.17, 1.61, 6.83], [3.82, 1.18, 0.39], [8.51, 7.2, 6.27], [9.18, 3.44, 1.11], [1.89, 0.98, 11.28], [1.18, 6.96, 11.82], [3.88, 3.51, 3.66], [9.87, 11.67, 2.86], [0.86, 7.65, 5.67], [3.65, 9.52, 3.67], [4.0, 5.46, 7.21], [10.48, 4.1, 5.7], [9.09, 7.38, 8.5], [3.72, 5.97, 9.55], [8.27, 3.84, 3.47], [8.29, 1.21, 3.51], [3.35, 1.4, 2.68], [1.06, 0.02, 7.25], [3.42, 12.17, 6.82], [7.91, 5.02, 12.17], [4.73, 6.72, 11.72], [4.73, 11.25, 0.25], [3.53, 7.24, 2.97], [7.92, 1.82, 12.2], [1.87, 4.83, 0.32], [1.62, 10.96, 10.75], [0.2, 2.49, 4.23], [11.93, 1.47, 11.97], [8.94, 10.99, 6.73], [11.88, 0.09, 1.69], [8.06, 8.51, 0.93], [7.7, 4.39, 5.95], [9.43, 1.09, 6.79], [0.5, 2.17, 7.96], [6.9, 7.12, 9.25], [6.56, 0.29, 4.98], [6.5, 8.17, 11.35], [5.65, 6.54, 3.6], [2.91, 4.07, 10.58], [6.38, 1.01, 8.88], [10.7, 0.35, 10.31], [3.29, 9.7, 9.69], [2.12, 7.66, 9.75], [2.34, 5.35, 3.8], [7.48, 7.97, 3.18], [9.74, 9.42, 9.2], [2.21, 9.57, 5.54], [8.49, 10.75, 1.18], [11.28, 5.95, 11.45], [6.54, 1.62, 1.93], [4.23, 1.56, 8.25], [8.7, 11.98, 11.41], [5.57, 6.7, 5.96], [10.49, 2.01, 8.69], [4.32, 1.03, 4.82], [7.41, 11.25, 9.56], [0.01, 11.07, 9.12], [5.67, 4.81, 0.58], [0.81, 10.45, 0.7], [11.33, 8.47, 4.23], [10.69, 10.63, 4.91], [3.02, 10.07, 1.42], [11.36, 3.73, 0.21], [5.96, 4.34, 2.84], [7.5, 9.31, 5.95], [3.02, 7.8, 0.78], [6.7, 2.72, 10.4], [10.3, 5.12, 3.63], [9.47, 7.15, 4.17], [7.63, 4.82, 9.83], [0.68, 11.37, 5.15], [3.7, 9.91, 7.37], [5.73, 8.61, 7.33], [10.19, 1.97, 4.81], [4.8, 3.3, 6.73], [5.89, 10.5, 3.88], [5.5, 10.09, 10.53], [0.48, 3.71, 6.25], [0.29, 4.44, 2.92], [9.56, 4.22, 8.54], [1.23, 0.65, 3.36], [0.07, 7.95, 8.64], [2.31, 2.25, 9.4], [10.88, 6.1, 9.16], [1.91, 5.57, 6.08], [6.38, 11.49, 1.82]]}}, "density": {"method": "It's an input.", "g_per_cm3": 2.34}, "pressure": {"method": "The static pressure at that density, in r²SCAN+rVV10 by our DFT code.", "known_error": "It was within 1.5 GPa of VASP's in 19 films. It depends on the quench, and isn't a prediction of a deposited film's stress.", "gpa": 0.9}, "thermal_conductivity": {"method": "Calculated by the harmonic theory of Allen and Feldman, in r²SCAN+rVV10 without spin, by our plane-wave PAW DFT code. That relaxed the cell's atoms again at its volume, to 0.003 eV/Å, and found its force constants by perturbation theory, at 500 eV and the k-point (¼, ¼, ¼). They were interpolated to 4×4×4 wavevectors, with the long-ranged forces of the Born charges. A mode's diffusivity sums its couplings to the others by the heat flux, and we gave that sum's delta function a Gaussian's standard deviation of 1.2 meV, which is four spacings of the lower half of the modes. The modes have Bose–Einstein statistics, and the structure is frozen at every temperature. Anharmonicity, the long free paths of sound waves, any electrons' heat and a film's interfaces are left out.", "known_error": "It failed its check, and can read far too low. For 17 films of silicon nitride, silicon and carbon at room temperature, it gave a median 0.7 of the measured value, and 0.4 to 1.0 for eight in ten. It told them apart no better than one constant does. Hydrogenated silicon came out at a third of the measured value, and a bulk diamond-like carbon at under a tenth. Three carbon films read 0.8 to 1.5 at room temperature, and 0.4 to 0.9 at 100 K.", "cautions": ["Some of these results are doubtful; see the notes after them."], "at_300_k_w_per_m_k": 0.736, "along_x_y_and_z_at_300_k_w_per_m_k": [0.761, 0.757, 0.691], "by_temperature_w_per_m_k": {"100 K": 0.435, "150 K": 0.575, "200 K": 0.656, "250 K": 0.705, "300 K": 0.736, "400 K": 0.771, "500 K": 0.788, "600 K": 0.799}, "notes_on_the_results": {"cautions": ["In this cell, halving or doubling the Gaussian changes the value at 300 K by 10%.", "In this cell, halving or doubling the Gaussian changes the value at 100 K by 17%."]}}, "dielectric_response": {"method": "Perturbation theory in r²SCAN+rVV10 by our DFT code, on a shifted 2×2×2 mesh, with the ions' part from the harmonic modes at Γ. One soft mode can dominate that part in a cell.", "known_error": "These weren't checked against measurements, and defect levels in a quenched cell's gap can inflate them. In 16 cells the electronic constant was a median 7% above that of a method in VASP, and the static one 11%.", "electronic_dielectric_constant": 17.7, "static_dielectric_constant": 19.8, "mean_born_charges_e": {"H": -0.76, "N": -3.64, "Si": 0.41}}, "run_times": ["r²SCAN+rVV10 relaxation, perturbation theory with a field and Allen–Feldman sums in our DFT code (103 atoms): 846 s on 16 vCPUs (AMD EPYC)."]}